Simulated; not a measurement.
{"material": "amorphous BeSiO₃ on GaN", "family": "amorphous insulators on GaN and silicon carbide", "design": {"channel": "GaN", "host": "Si", "guest": "Be", "share": 0.5, "nitrogen": 0}, "what": "one periodic stack of amorphous BeSiO₃ and GaN(0001), with two interfaces", "formula": "Be27Ga120H18N120O90Si27", "method": "Quenched from the melt with the learned potential PET-MAD, and partly relaxed in r²SCAN with the channel's inner planes held. The barriers use this stack's line-up, HSE06 edges for the channel, and dielectric-dependent PBE0 edges for the vibrating glass. The channel is two mirrored halves, whose backs are capped with hydrogen and face each other across a gap.", "check_against_measurements": {"summary": "Barriers for holes were compared with 18 photoemission values from three groups, mostly of simple oxides on GaN. A change of insulator within one group's values was 0.63 eV off, against 1.03 eV for predicting no change, but among the metal oxides alone it was hardly better than predicting no change. Barriers for electrons failed the same check (1.6 eV off, no better than no change), and oxynitrides, the interface's own dipole and the other properties are unchecked.", "properties": {"barrier for holes": {"bar": "missed, with an error in a change of 0.63 eV, where 0.5 was allowed and predicting no change gives 1.03", "least_change_taken_as_resolved": "0.65 eV"}}, "failed": {"barrier for electrons": "an error in a change of 1.63 eV, against a bar of 0.50 and 1.60 for predicting no change"}}, "known_limit": "Against 12 measured cases on GaN and SiC, ten of this method's conduction edges were within about 0.8 eV, as often high as low. MgO's was about 3 eV too low, and that of an oxide of Al and Ti 1.5 eV too high. So a change in the barrier for electrons between insulators was no better than predicting none.", "caveats": ["By our own rule, a cell is partly crystallised if its cations' strongest Bragg peak is over half a perfect crystal's. Glassy ones have 0.15 to 0.4 of it, and some lie between.", "The hybrid's gaps of these glasses can miss those of real films by about 2 eV either way. Silica's is 9.9 eV against a measured 8.9 (Afanas'ev and Stesmans, 2000), and MgO's barriers on GaN are 2.3 eV for holes and 0.1 for electrons, against a measured 1.2 and 2.8 (Supardan and colleagues, 2019)."], "against_photoemission": "This very pair wasn't compared. In the check's SiO₂ on GaN, the barrier for holes is within 0.1 eV of the median of 2 series of measurements (whose values span 1.2 eV). This design may miss by another amount.", "quench_ps": 13.8, "partly_crystallised": false, "strongest_bragg_peak_of_the_cations": 0.21, "barriers_ev": {"electrons": 4.742, "holes": 1.087}, "r2scan_gap_at_one_k_point_ev": 1.157, "largest_force_left_ev_angstrom": 0.058, "structure_from_learned_potential": {"lattice_angstrom": [[9.567, 5.524, 0.0], [-9.567, 5.524, 0.0], [0.0, 0.0, 47.607]], "sites_fractional": [["Ga", 0.0015, 0.5023, 0.5823], ["Ga", 0.1638, 0.8294, 0.5898], ["Ga", 0.9946, 0.9942, 0.5881], ["Ga", 0.1694, 0.3341, 0.5882], ["Ga", 0.3388, 0.6653, 0.5902], ["Ga", 0.325, 0.1552, 0.5898], ["Ga", 0.5024, 0.4964, 0.5877], ["Ga", 0.6678, 0.8359, 0.589], ["Ga", 0.4996, 0.0078, 0.5914], ["Ga", 0.6663, 0.3332, 0.5904], ["Ga", 0.8336, 0.6684, 0.5899], ["Ga", 0.842, 0.1686, 0.59], ["N", 0.1721, 0.6662, 0.5764], ["N", 0.3312, 0.9955, 0.5752], ["N", 0.1631, 0.1645, 0.5766], ["N", 0.3358, 0.4977, 0.5752], ["N", 0.5, 0.8385, 0.5777], ["N", 0.4939, 0.324, 0.5764], ["N", 0.6636, 0.6646, 0.5754], ["N", 0.8347, 0.0026, 0.5746], ["N", 0.6745, 0.1705, 0.5775], ["N", 0.8348, 0.5021, 0.5756], ["N", 0.9983, 0.8308, 0.5744], ["N", 0.0056, 0.3376, 0.5748], ["Ga", 0.1693, 0.6689, 0.5344], ["Ga", 0.3334, 0.9994, 0.5349], ["Ga", 0.1664, 0.1657, 0.5349], ["Ga", 0.3338, 0.4999, 0.5345], ["Ga", 0.5004, 0.835, 0.5357], ["Ga", 0.4987, 0.3314, 0.535], ["Ga", 0.6666, 0.6669, 0.5347], ["Ga", 0.8337, 0.0003, 0.5344], ["Ga", 0.6677, 0.1669, 0.5357], ["Ga", 0.8319, 0.5007, 0.5342], ["Ga", 0.9998, 0.8328, 0.5345], ["Ga", 0.0004, 0.3323, 0.5337], ["N", 0.0, 0.5, 0.5214], ["N", 0.1667, 0.8333, 0.5214], ["N", 0.0, 0.0, 0.5214], ["N", 0.1667, 0.3333, 0.5214], ["N", 0.3333, 0.6667, 0.5214], ["N", 0.3333, 0.1667, 0.5214], ["N", 0.5, 0.5, 0.5214], ["N", 0.6667, 0.8333, 0.5214], ["N", 0.5, 0.0, 0.5214], ["N", 0.6667, 0.3333, 0.5214], ["N", 0.8333, 0.6667, 0.5214], ["N", 0.8333, 0.1667, 0.5214], ["Ga", 0.0, 0.5, 0.4802], ["Ga", 0.1667, 0.8333, 0.4802], ["Ga", 0.0, 0.0, 0.4802], ["Ga", 0.1667, 0.3333, 0.4802], ["Ga", 0.3333, 0.6667, 0.4802], ["Ga", 0.3333, 0.1667, 0.4802], ["Ga", 0.5, 0.5, 0.4802], ["Ga", 0.6667, 0.8333, 0.4802], ["Ga", 0.5, 0.0, 0.4802], ["Ga", 0.6667, 0.3333, 0.4802], ["Ga", 0.8333, 0.6667, 0.4802], ["Ga", 0.8333, 0.1667, 0.4802], ["N", 0.1667, 0.6667, 0.4668], ["N", 0.3333, 1.0, 0.4668], ["N", 0.1667, 0.1667, 0.4668], ["N", 0.3333, 0.5, 0.4668], ["N", 0.5, 0.8333, 0.4668], ["N", 0.5, 0.3333, 0.4668], ["N", 0.6667, 0.6667, 0.4668], ["N", 0.8333, 1.0, 0.4668], ["N", 0.6667, 0.1667, 0.4668], ["N", 0.8333, 0.5, 0.4668], ["N", 0.0, 0.8333, 0.4668], ["N", 1.0, 0.3333, 0.4668], ["Ga", 0.1667, 0.6667, 0.4257], ["Ga", 0.3333, 1.0, 0.4257], ["Ga", 0.1667, 0.1667, 0.4257], ["Ga", 0.3333, 0.5, 0.4257], ["Ga", 0.5, 0.8333, 0.4257], ["Ga", 0.5, 0.3333, 0.4257], ["Ga", 0.6667, 0.6667, 0.4257], ["Ga", 0.8333, 1.0, 0.4257], ["Ga", 0.6667, 0.1667, 0.4257], ["Ga", 0.8333, 0.5, 0.4257], ["Ga", 0.0, 0.8333, 0.4257], ["Ga", 1.0, 0.3333, 0.4257], ["N", 0.0, 0.5, 0.4123], ["N", 0.1667, 0.8333, 0.4123], ["N", 0.0, 0.0, 0.4123], ["N", 0.1667, 0.3333, 0.4123], ["N", 0.3333, 0.6667, 0.4123], ["N", 0.3333, 0.1667, 0.4123], ["N", 0.5, 0.5, 0.4123], ["N", 0.6667, 0.8333, 0.4123], ["N", 0.5, 0.0, 0.4123], ["N", 0.6667, 0.3333, 0.4123], ["N", 0.8333, 0.6667, 0.4123], ["N", 0.8333, 0.1667, 0.4123], ["Ga", 0.0, 0.5, 0.3711], ["Ga", 0.1667, 0.8333, 0.3711], ["Ga", 0.0, 0.0, 0.3711], ["Ga", 0.1667, 0.3333, 0.3711], ["Ga", 0.3333, 0.6667, 0.3711], ["Ga", 0.3333, 0.1667, 0.3711], ["Ga", 0.5, 0.5, 0.3711], ["Ga", 0.6667, 0.8333, 0.3711], ["Ga", 0.5, 0.0, 0.3711], ["Ga", 0.6667, 0.3333, 0.3711], ["Ga", 0.8333, 0.6667, 0.3711], ["Ga", 0.8333, 0.1667, 0.3711], ["N", 0.1667, 0.6667, 0.3577], ["N", 0.3333, 1.0, 0.3577], ["N", 0.1667, 0.1667, 0.3577], ["N", 0.3333, 0.5, 0.3577], ["N", 0.5, 0.8333, 0.3577], ["N", 0.5, 0.3333, 0.3577], ["N", 0.6667, 0.6667, 0.3577], ["N", 0.8333, 1.0, 0.3577], ["N", 0.6667, 0.1667, 0.3577], ["N", 0.8333, 0.5, 0.3577], ["N", 0.0, 0.8333, 0.3577], ["N", 1.0, 0.3333, 0.3577], ["H", 0.3333, 1.0, 0.3363], ["H", 0.1667, 0.1667, 0.3363], ["H", 0.3333, 0.5, 0.3363], ["H", 0.5, 0.8333, 0.3363], ["H", 0.6667, 0.6667, 0.3363], ["H", 0.6667, 0.1667, 0.3363], ["H", 0.8333, 0.5, 0.3363], ["H", 0.0, 0.8333, 0.3363], ["H", 1.0, 0.3333, 0.3363], ["Ga", 0.9953, 0.5014, 0.9994], ["Ga", 0.1666, 0.8354, 0.0003], ["Ga", 0.0033, 0.0025, 0.0005], ["Ga", 0.1686, 0.3405, 0.0021], ["Ga", 0.3435, 0.6898, 0.0014], ["Ga", 0.3302, 0.1703, 0.0016], ["Ga", 0.4947, 0.4985, 0.0021], ["Ga", 0.6747, 0.8381, 0.0008], ["Ga", 0.4934, 0.9949, 0.9986], ["Ga", 0.6653, 0.3461, 0.9975], ["Ga", 0.8354, 0.6706, 0.0032], ["Ga", 0.8399, 0.1721, 0.9988], ["N", 0.1668, 0.6674, 0.0125], ["N", 0.3324, 0.0022, 0.0133], ["N", 0.1639, 0.1717, 0.0145], ["N", 0.3333, 0.5126, 0.0136], ["N", 0.513, 0.8414, 0.0154], ["N", 0.499, 0.3343, 0.0145], ["N", 0.6655, 0.6669, 0.0134], ["N", 0.8376, 0.0061, 0.0136], ["N", 0.6664, 0.1711, 0.0088], ["N", 0.8324, 0.503, 0.0146], ["N", 0.0013, 0.836, 0.0153], ["N", 0.999, 0.3378, 0.0134], ["Ga", 0.1661, 0.6661, 0.0543], ["Ga", 0.3333, 0.0001, 0.0544], ["Ga", 0.166, 0.1667, 0.0551], ["Ga", 0.3333, 0.5019, 0.0549], ["Ga", 0.502, 0.8344, 0.0556], ["Ga", 0.5006, 0.3332, 0.0549], ["Ga", 0.6665, 0.667, 0.0549], ["Ga", 0.8342, 0.0011, 0.0545], ["Ga", 0.6666, 0.1675, 0.0529], ["Ga", 0.8329, 0.4997, 0.0549], ["Ga", 0.0006, 0.834, 0.0554], ["Ga", 0.9993, 0.3337, 0.0545], ["N", 0.0, 0.5, 0.068], ["N", 0.1667, 0.8333, 0.068], ["N", 0.0, 0.0, 0.068], ["N", 0.1667, 0.3333, 0.068], ["N", 0.3333, 0.6667, 0.068], ["N", 0.3333, 0.1667, 0.068], ["N", 0.5, 0.5, 0.068], ["N", 0.6667, 0.8333, 0.068], ["N", 0.5, 0.0, 0.068], ["N", 0.6667, 0.3333, 0.068], ["N", 0.8333, 0.6667, 0.068], ["N", 0.8333, 0.1667, 0.068], ["Ga", 0.0, 0.5, 0.1091], ["Ga", 0.1667, 0.8333, 0.1091], ["Ga", 0.0, 0.0, 0.1091], ["Ga", 0.1667, 0.3333, 0.1091], ["Ga", 0.3333, 0.6667, 0.1091], ["Ga", 0.3333, 0.1667, 0.1091], ["Ga", 0.5, 0.5, 0.1091], ["Ga", 0.6667, 0.8333, 0.1091], ["Ga", 0.5, 0.0, 0.1091], ["Ga", 0.6667, 0.3333, 0.1091], ["Ga", 0.8333, 0.6667, 0.1091], ["Ga", 0.8333, 0.1667, 0.1091], ["N", 0.1667, 0.6667, 0.1226], ["N", 0.3333, 1.0, 0.1226], ["N", 0.1667, 0.1667, 0.1226], ["N", 0.3333, 0.5, 0.1226], ["N", 0.5, 0.8333, 0.1226], ["N", 0.5, 0.3333, 0.1226], ["N", 0.6667, 0.6667, 0.1226], ["N", 0.8333, 1.0, 0.1226], ["N", 0.6667, 0.1667, 0.1226], ["N", 0.8333, 0.5, 0.1226], ["N", 0.0, 0.8333, 0.1226], ["N", 1.0, 0.3333, 0.1226], ["Ga", 0.1667, 0.6667, 0.1637], ["Ga", 0.3333, 1.0, 0.1637], ["Ga", 0.1667, 0.1667, 0.1637], ["Ga", 0.3333, 0.5, 0.1637], ["Ga", 0.5, 0.8333, 0.1637], ["Ga", 0.5, 0.3333, 0.1637], ["Ga", 0.6667, 0.6667, 0.1637], ["Ga", 0.8333, 1.0, 0.1637], ["Ga", 0.6667, 0.1667, 0.1637], ["Ga", 0.8333, 0.5, 0.1637], ["Ga", 0.0, 0.8333, 0.1637], ["Ga", 1.0, 0.3333, 0.1637], ["N", 0.0, 0.5, 0.1771], ["N", 0.1667, 0.8333, 0.1771], ["N", 0.0, 0.0, 0.1771], ["N", 0.1667, 0.3333, 0.1771], ["N", 0.3333, 0.6667, 0.1771], ["N", 0.3333, 0.1667, 0.1771], ["N", 0.5, 0.5, 0.1771], ["N", 0.6667, 0.8333, 0.1771], ["N", 0.5, 0.0, 0.1771], ["N", 0.6667, 0.3333, 0.1771], ["N", 0.8333, 0.6667, 0.1771], ["N", 0.8333, 0.1667, 0.1771], ["Ga", 0.0, 0.5, 0.2182], ["Ga", 0.1667, 0.8333, 0.2182], ["Ga", 0.0, 0.0, 0.2182], ["Ga", 0.1667, 0.3333, 0.2182], ["Ga", 0.3333, 0.6667, 0.2182], ["Ga", 0.3333, 0.1667, 0.2182], ["Ga", 0.5, 0.5, 0.2182], ["Ga", 0.6667, 0.8333, 0.2182], ["Ga", 0.5, 0.0, 0.2182], ["Ga", 0.6667, 0.3333, 0.2182], ["Ga", 0.8333, 0.6667, 0.2182], ["Ga", 0.8333, 0.1667, 0.2182], ["N", 0.1667, 0.6667, 0.2317], ["N", 0.3333, 1.0, 0.2317], ["N", 0.1667, 0.1667, 0.2317], ["N", 0.3333, 0.5, 0.2317], ["N", 0.5, 0.8333, 0.2317], ["N", 0.5, 0.3333, 0.2317], ["N", 0.6667, 0.6667, 0.2317], ["N", 0.8333, 1.0, 0.2317], ["N", 0.6667, 0.1667, 0.2317], ["N", 0.8333, 0.5, 0.2317], ["N", 0.0, 0.8333, 0.2317], ["N", 1.0, 0.3333, 0.2317], ["H", 0.3333, 1.0, 0.2531], ["H", 0.1667, 0.1667, 0.2531], ["H", 0.3333, 0.5, 0.2531], ["H", 0.5, 0.8333, 0.2531], ["H", 0.6667, 0.6667, 0.2531], ["H", 0.6667, 0.1667, 0.2531], ["H", 0.8333, 0.5, 0.2531], ["H", 0.0, 0.8333, 0.2531], ["H", 1.0, 0.3333, 0.2531], ["O", 0.4795, 0.3229, 0.9225], ["O", 0.3727, 0.6153, 0.7257], ["Si", 0.3289, 0.9602, 0.7073], ["O", 0.6554, 0.1543, 0.7264], ["O", 0.5817, 0.8577, 0.7487], ["O", 0.9309, 0.2612, 0.7125], ["Be", 0.4296, 0.6044, 0.6972], ["Be", 0.9349, 0.1319, 0.6946], ["Si", 0.6572, 0.1704, 0.8779], ["O", 0.8329, 0.6685, 0.8754], ["O", 0.4893, 0.5649, 0.8778], ["O", 0.7429, 0.7353, 0.7179], ["O", 0.812, 0.8295, 0.6722], ["Be", 0.7886, 0.7187, 0.7934], ["Si", 0.2167, 0.6211, 0.8015], ["O", 0.8916, 0.1541, 0.9599], ["O", 0.362, 0.494, 0.6746], ["Be", 0.2641, 0.4846, 0.8936], ["O", 0.6298, 0.0109, 0.9407], ["Be", 0.3134, 0.0186, 0.832], ["O", 0.7017, 0.5894, 0.7704], ["O", 0.7794, 0.8736, 0.8667], ["Be", 0.5178, 0.816, 0.8147], ["O", 0.5889, 0.3107, 0.7583], ["O", 0.0902, 0.6992, 0.8821], ["Be", 0.304, 0.1533, 0.8007], ["O", 0.1507, 0.6458, 0.8308], ["O", 0.2704, 0.5974, 0.8731], ["Si", 0.4646, 0.9528, 0.94], ["O", 0.1874, 0.4613, 0.7987], ["Si", 0.6849, 0.4363, 0.7782], ["O", 0.6661, 0.2495, 0.8482], ["O", 0.1961, 0.3525, 0.6297], ["O", 0.3781, 0.7326, 0.8008], ["Si", 0.2453, 0.3677, 0.8131], ["O", 0.1225, 0.2454, 0.8328], ["Be", 0.7379, 0.7104, 0.7487], ["O", 0.784, 0.8329, 0.7714], ["Be", 0.792, 0.7006, 0.6905], ["O", 0.0108, 0.9679, 0.9631], ["Si", 0.4729, 0.7813, 0.7234], ["O", 0.4026, 0.8525, 0.9692], ["Be", 0.5594, 0.4537, 0.9448], ["O", 0.1391, 0.8261, 0.6268], ["Be", 0.7954, 0.5072, 0.6814], ["O", 0.9905, 0.9629, 0.6277], ["Si", 0.977, 0.6328, 0.7741], ["O", 0.0326, 0.1607, 0.671], ["O", 0.7425, 0.7059, 0.8241], ["Si", 0.9494, 0.6773, 0.897], ["Be", 0.929, 0.3141, 0.8868], ["O", 0.7124, 0.8693, 0.6257], ["O", 0.504, 0.0802, 0.6264], ["O", 0.9291, 0.4741, 0.9632], ["O", 0.671, 0.4328, 0.9628], ["O", 0.0421, 0.3987, 0.665], ["Si", 0.6334, 0.8722, 0.871], ["O", 0.6428, 0.0205, 0.8714], ["Si", 0.1237, 0.5939, 0.863], ["Be", 0.7505, 0.0002, 0.9497], ["Be", 0.1291, 0.9701, 0.8602], ["O", 0.3746, 0.9008, 0.9123], ["Be", 0.0562, 0.8699, 0.8118], ["O", 0.7793, 0.2662, 0.8986], ["O", 0.5775, 0.7975, 0.9024], ["O", 0.6297, 0.6149, 0.928], ["Be", 0.7287, 0.729, 0.9491], ["O", 0.8874, 0.5465, 0.9193], ["Si", 0.0108, 0.8344, 0.9505], ["Si", 0.5183, 0.6345, 0.9084], ["Si", 0.5825, 0.4213, 0.6477], ["O", 0.5541, 0.7706, 0.6946], ["Be", 0.825, 0.5284, 0.9514], ["Be", 0.5428, 0.1899, 0.7371], ["Si", 0.9615, 0.4042, 0.6934], ["O", 0.9215, 0.2023, 0.6248], ["O", 0.3699, 0.4787, 0.8346], ["O", 0.6819, 0.4102, 0.6246], ["Be", 0.3235, 0.455, 0.9498], ["O", 0.9581, 0.7458, 0.7934], ["O", 0.493, 0.34, 0.862], ["Si", 0.5611, 0.2945, 0.8346], ["O", 0.909, 0.6575, 0.6898], ["Be", 0.1293, 0.9528, 0.6329], ["Si", 0.831, 0.775, 0.8511], ["Si", 0.7793, 0.1259, 0.7283], ["Si", 0.7077, 0.9277, 0.7718], ["O", 0.3903, 0.0938, 0.7269], ["Be", 0.4035, 0.4185, 0.8622], ["O", 0.9989, 0.8697, 0.8425], ["O", 0.4789, 0.4727, 0.6288], ["O", 0.479, 0.2669, 0.6596], ["O", 0.7952, 0.0152, 0.7063], ["Si", 0.0402, 0.2699, 0.6483], ["O", 0.4556, 0.4799, 0.9646], ["O", 0.4629, 0.0956, 0.9525], ["O", 0.9926, 0.8186, 0.9167], ["O", 0.3485, 0.0028, 0.6737], ["O", 0.8496, 0.6951, 0.9614], ["O", 0.6318, 0.4108, 0.8112], ["Si", 0.3799, 0.1696, 0.9391], ["O", 0.8135, 0.3848, 0.6852], ["O", 0.0609, 0.5554, 0.708], ["Be", 0.5007, 0.2829, 0.8916], ["O", 0.1696, 0.368, 0.9628], ["O", 0.1272, 0.8048, 0.9628], ["Si", 0.4069, 0.1075, 0.6479], ["O", 0.161, 0.8445, 0.7084], ["O", 0.8149, 0.6951, 0.6267], ["O", 0.3526, 0.6286, 0.6271], ["O", 0.7177, 0.8507, 0.9619], ["O", 0.2972, 0.2825, 0.7945], ["O", 0.357, 0.5432, 0.9223], ["O", 0.9657, 0.6769, 0.7423], ["O", 0.9969, 0.4443, 0.8681], ["O", 0.5169, 0.7758, 0.8473], ["Si", 0.0369, 0.2594, 0.941], ["O", 0.4306, 0.1588, 0.82], ["Si", 0.3477, 0.497, 0.6421], ["Be", 0.349, 0.001, 0.8925], ["O", 0.5075, 0.1469, 0.8908], ["O", 0.9575, 0.1971, 0.878], ["Be", 0.719, 0.8447, 0.6986], ["O", 0.308, 0.1988, 0.9651], ["O", 0.2711, 0.9747, 0.8623], ["O", 0.812, 0.0856, 0.7591], ["O", 0.2701, 0.073, 0.9149], ["O", 0.6517, 0.9287, 0.8024], ["O", 0.1131, 0.0826, 0.8758], ["Be", 0.4083, 0.6168, 0.8537], ["Be", 0.9511, 0.4547, 0.9315], ["O", 0.3994, 0.8681, 0.7149], ["O", 0.2748, 0.0992, 0.6284], ["O", 0.6684, 0.5246, 0.6731], ["O", 0.2464, 0.3472, 0.8807], ["Be", 0.1484, 0.1005, 0.9076], ["O", 0.2029, 0.9946, 0.8089], ["O", 0.0913, 0.1717, 0.9253], ["Si", 0.0342, 0.688, 0.712], ["Si", 0.8284, 0.8379, 0.6388], ["Si", 0.0986, 0.2191, 0.866], ["O", 0.1279, 0.6459, 0.7775], ["O", 0.0239, 0.3748, 0.9217], ["O", 0.8502, 0.4757, 0.7798]]}, "structure_after_r2scan": {"lattice_angstrom": [[9.567, 5.524, 0.0], [-9.567, 5.524, 0.0], [0.0, 0.0, 47.607]], "sites_fractional": [["Ga", 0.0011, 0.5016, 0.5829], ["Ga", 0.1634, 0.8293, 0.5899], ["Ga", 0.9942, 0.994, 0.5886], ["Ga", 0.1685, 0.3335, 0.5887], ["Ga", 0.3382, 0.6646, 0.5904], ["Ga", 0.3247, 0.1549, 0.5899], ["Ga", 0.5016, 0.4955, 0.5881], ["Ga", 0.6675, 0.8352, 0.5893], ["Ga", 0.4992, 0.0078, 0.5915], ["Ga", 0.6654, 0.333, 0.5904], ["Ga", 0.833, 0.6681, 0.5901], ["Ga", 0.8415, 0.1682, 0.5903], ["N", 0.1719, 0.6659, 0.5764], ["N", 0.331, 0.9957, 0.5751], ["N", 0.1627, 0.1643, 0.5767], ["N", 0.3351, 0.4968, 0.5753], ["N", 0.4998, 0.8381, 0.5778], ["N", 0.4933, 0.3239, 0.5763], ["N", 0.6627, 0.664, 0.5755], ["N", 0.8346, 0.0024, 0.5748], ["N", 0.6742, 0.1704, 0.5775], ["N", 0.8343, 0.5018, 0.5757], ["N", 0.9978, 0.8309, 0.5744], ["N", 0.0055, 0.3372, 0.5749], ["Ga", 0.1693, 0.6688, 0.5347], ["Ga", 0.3333, 0.9995, 0.535], ["Ga", 0.1662, 0.1658, 0.5352], ["Ga", 0.3338, 0.4997, 0.5347], ["Ga", 0.5004, 0.835, 0.536], ["Ga", 0.4984, 0.3314, 0.5352], ["Ga", 0.6664, 0.6667, 0.535], ["Ga", 0.8338, 0.0003, 0.5346], ["Ga", 0.6677, 0.1669, 0.5359], ["Ga", 0.8319, 0.5008, 0.5344], ["Ga", 0.9996, 0.8329, 0.5346], ["Ga", 0.0005, 0.3323, 0.534], ["N", 0.0, 0.5, 0.5214], ["N", 0.1667, 0.8333, 0.5214], ["N", 0.0, 0.0, 0.5214], ["N", 0.1667, 0.3333, 0.5214], ["N", 0.3333, 0.6667, 0.5214], ["N", 0.3333, 0.1667, 0.5214], ["N", 0.5, 0.5, 0.5214], ["N", 0.6667, 0.8333, 0.5214], ["N", 0.5, 0.0, 0.5214], ["N", 0.6667, 0.3333, 0.5214], ["N", 0.8333, 0.6667, 0.5214], ["N", 0.8333, 0.1667, 0.5214], ["Ga", 0.0, 0.5, 0.4802], ["Ga", 0.1667, 0.8333, 0.4802], ["Ga", 0.0, 0.0, 0.4802], ["Ga", 0.1667, 0.3333, 0.4802], ["Ga", 0.3333, 0.6667, 0.4802], ["Ga", 0.3333, 0.1667, 0.4802], ["Ga", 0.5, 0.5, 0.4802], ["Ga", 0.6667, 0.8333, 0.4802], ["Ga", 0.5, 0.0, 0.4802], ["Ga", 0.6667, 0.3333, 0.4802], ["Ga", 0.8333, 0.6667, 0.4802], ["Ga", 0.8333, 0.1667, 0.4802], ["N", 0.1667, 0.6667, 0.4668], ["N", 0.3333, 1.0, 0.4668], ["N", 0.1667, 0.1667, 0.4668], ["N", 0.3333, 0.5, 0.4668], ["N", 0.5, 0.8333, 0.4668], ["N", 0.5, 0.3333, 0.4668], ["N", 0.6667, 0.6667, 0.4668], ["N", 0.8333, 1.0, 0.4668], ["N", 0.6667, 0.1667, 0.4668], ["N", 0.8333, 0.5, 0.4668], ["N", 0.0, 0.8333, 0.4668], ["N", 1.0, 0.3333, 0.4668], ["Ga", 0.1667, 0.6667, 0.4257], ["Ga", 0.3333, 1.0, 0.4257], ["Ga", 0.1667, 0.1667, 0.4257], ["Ga", 0.3333, 0.5, 0.4257], ["Ga", 0.5, 0.8333, 0.4257], ["Ga", 0.5, 0.3333, 0.4257], ["Ga", 0.6667, 0.6667, 0.4257], ["Ga", 0.8333, 1.0, 0.4257], ["Ga", 0.6667, 0.1667, 0.4257], ["Ga", 0.8333, 0.5, 0.4257], ["Ga", 0.0, 0.8333, 0.4257], ["Ga", 1.0, 0.3333, 0.4257], ["N", 0.0, 0.5, 0.4123], ["N", 0.1667, 0.8333, 0.4123], ["N", 0.0, 0.0, 0.4123], ["N", 0.1667, 0.3333, 0.4123], ["N", 0.3333, 0.6667, 0.4123], ["N", 0.3333, 0.1667, 0.4123], ["N", 0.5, 0.5, 0.4123], ["N", 0.6667, 0.8333, 0.4123], ["N", 0.5, 0.0, 0.4123], ["N", 0.6667, 0.3333, 0.4123], ["N", 0.8333, 0.6667, 0.4123], ["N", 0.8333, 0.1667, 0.4123], ["Ga", 0.0, 0.5, 0.3711], ["Ga", 0.1667, 0.8333, 0.3711], ["Ga", 0.0, 0.0, 0.3711], ["Ga", 0.1667, 0.3333, 0.3711], ["Ga", 0.3333, 0.6667, 0.3711], ["Ga", 0.3333, 0.1667, 0.3711], ["Ga", 0.5, 0.5, 0.3711], ["Ga", 0.6667, 0.8333, 0.3711], ["Ga", 0.5, 0.0, 0.3711], ["Ga", 0.6667, 0.3333, 0.3711], ["Ga", 0.8333, 0.6667, 0.3711], ["Ga", 0.8333, 0.1667, 0.3711], ["N", 0.1667, 0.6667, 0.3577], ["N", 0.3333, 1.0, 0.3577], ["N", 0.1667, 0.1667, 0.3577], ["N", 0.3333, 0.5, 0.3577], ["N", 0.5, 0.8333, 0.3577], ["N", 0.5, 0.3333, 0.3577], ["N", 0.6667, 0.6667, 0.3577], ["N", 0.8333, 1.0, 0.3577], ["N", 0.6667, 0.1667, 0.3577], ["N", 0.8333, 0.5, 0.3577], ["N", 0.0, 0.8333, 0.3577], ["N", 1.0, 0.3333, 0.3577], ["H", 0.3333, 1.0, 0.3363], ["H", 0.1667, 0.1667, 0.3363], ["H", 0.3333, 0.5, 0.3363], ["H", 0.5, 0.8333, 0.3363], ["H", 0.6667, 0.6667, 0.3363], ["H", 0.6667, 0.1667, 0.3363], ["H", 0.8333, 0.5, 0.3363], ["H", 0.0, 0.8333, 0.3363], ["H", 1.0, 0.3333, 0.3363], ["Ga", 0.9952, 0.4987, 0.9996], ["Ga", 0.1647, 0.8314, 1.0], ["Ga", 0.0024, 0.9989, 0.9998], ["Ga", 0.1675, 0.3375, 0.002], ["Ga", 0.3427, 0.6887, 0.0001], ["Ga", 0.3297, 0.1671, 0.0015], ["Ga", 0.4934, 0.4949, 0.0017], ["Ga", 0.6731, 0.8342, 0.0004], ["Ga", 0.4916, 0.9919, 0.9977], ["Ga", 0.6646, 0.342, 0.9976], ["Ga", 0.8346, 0.6676, 0.0029], ["Ga", 0.8388, 0.1681, 0.9982], ["N", 0.1662, 0.665, 0.0127], ["N", 0.3313, 0.9983, 0.0131], ["N", 0.163, 0.1686, 0.0144], ["N", 0.3326, 0.5109, 0.0132], ["N", 0.5127, 0.8401, 0.0151], ["N", 0.4982, 0.3312, 0.0146], ["N", 0.6644, 0.6635, 0.0133], ["N", 0.8369, 0.0026, 0.0133], ["N", 0.6656, 0.1678, 0.0086], ["N", 0.8317, 0.5005, 0.0146], ["N", 0.0, 0.8331, 0.0152], ["N", 0.9978, 0.334, 0.0133], ["Ga", 0.1663, 0.666, 0.0541], ["Ga", 0.3332, 0.9995, 0.0542], ["Ga", 0.1656, 0.1663, 0.0549], ["Ga", 0.3332, 0.5022, 0.0544], ["Ga", 0.502, 0.8343, 0.0552], ["Ga", 0.5004, 0.3328, 0.0548], ["Ga", 0.6662, 0.6665, 0.0547], ["Ga", 0.8341, 0.0006, 0.0542], ["Ga", 0.6663, 0.1668, 0.0526], ["Ga", 0.8328, 0.4996, 0.0548], ["Ga", 0.0005, 0.8337, 0.0552], ["Ga", 0.999, 0.3332, 0.0544], ["N", 0.0, 0.5, 0.068], ["N", 0.1667, 0.8333, 0.068], ["N", 0.0, 0.0, 0.068], ["N", 0.1667, 0.3333, 0.068], ["N", 0.3333, 0.6667, 0.068], ["N", 0.3333, 0.1667, 0.068], ["N", 0.5, 0.5, 0.068], ["N", 0.6667, 0.8333, 0.068], ["N", 0.5, 0.0, 0.068], ["N", 0.6667, 0.3333, 0.068], ["N", 0.8333, 0.6667, 0.068], ["N", 0.8333, 0.1667, 0.068], ["Ga", 0.0, 0.5, 0.1091], ["Ga", 0.1667, 0.8333, 0.1091], ["Ga", 0.0, 0.0, 0.1091], ["Ga", 0.1667, 0.3333, 0.1091], ["Ga", 0.3333, 0.6667, 0.1091], ["Ga", 0.3333, 0.1667, 0.1091], ["Ga", 0.5, 0.5, 0.1091], ["Ga", 0.6667, 0.8333, 0.1091], ["Ga", 0.5, 0.0, 0.1091], ["Ga", 0.6667, 0.3333, 0.1091], ["Ga", 0.8333, 0.6667, 0.1091], ["Ga", 0.8333, 0.1667, 0.1091], ["N", 0.1667, 0.6667, 0.1226], ["N", 0.3333, 1.0, 0.1226], ["N", 0.1667, 0.1667, 0.1226], ["N", 0.3333, 0.5, 0.1226], ["N", 0.5, 0.8333, 0.1226], ["N", 0.5, 0.3333, 0.1226], ["N", 0.6667, 0.6667, 0.1226], ["N", 0.8333, 1.0, 0.1226], ["N", 0.6667, 0.1667, 0.1226], ["N", 0.8333, 0.5, 0.1226], ["N", 0.0, 0.8333, 0.1226], ["N", 1.0, 0.3333, 0.1226], ["Ga", 0.1667, 0.6667, 0.1637], ["Ga", 0.3333, 1.0, 0.1637], ["Ga", 0.1667, 0.1667, 0.1637], ["Ga", 0.3333, 0.5, 0.1637], ["Ga", 0.5, 0.8333, 0.1637], ["Ga", 0.5, 0.3333, 0.1637], ["Ga", 0.6667, 0.6667, 0.1637], ["Ga", 0.8333, 1.0, 0.1637], ["Ga", 0.6667, 0.1667, 0.1637], ["Ga", 0.8333, 0.5, 0.1637], ["Ga", 0.0, 0.8333, 0.1637], ["Ga", 1.0, 0.3333, 0.1637], ["N", 0.0, 0.5, 0.1771], ["N", 0.1667, 0.8333, 0.1771], ["N", 0.0, 0.0, 0.1771], ["N", 0.1667, 0.3333, 0.1771], ["N", 0.3333, 0.6667, 0.1771], ["N", 0.3333, 0.1667, 0.1771], ["N", 0.5, 0.5, 0.1771], ["N", 0.6667, 0.8333, 0.1771], ["N", 0.5, 0.0, 0.1771], ["N", 0.6667, 0.3333, 0.1771], ["N", 0.8333, 0.6667, 0.1771], ["N", 0.8333, 0.1667, 0.1771], ["Ga", 0.0, 0.5, 0.2182], ["Ga", 0.1667, 0.8333, 0.2182], ["Ga", 0.0, 0.0, 0.2182], ["Ga", 0.1667, 0.3333, 0.2182], ["Ga", 0.3333, 0.6667, 0.2182], ["Ga", 0.3333, 0.1667, 0.2182], ["Ga", 0.5, 0.5, 0.2182], ["Ga", 0.6667, 0.8333, 0.2182], ["Ga", 0.5, 0.0, 0.2182], ["Ga", 0.6667, 0.3333, 0.2182], ["Ga", 0.8333, 0.6667, 0.2182], ["Ga", 0.8333, 0.1667, 0.2182], ["N", 0.1667, 0.6667, 0.2317], ["N", 0.3333, 1.0, 0.2317], ["N", 0.1667, 0.1667, 0.2317], ["N", 0.3333, 0.5, 0.2317], ["N", 0.5, 0.8333, 0.2317], ["N", 0.5, 0.3333, 0.2317], ["N", 0.6667, 0.6667, 0.2317], ["N", 0.8333, 1.0, 0.2317], ["N", 0.6667, 0.1667, 0.2317], ["N", 0.8333, 0.5, 0.2317], ["N", 0.0, 0.8333, 0.2317], ["N", 1.0, 0.3333, 0.2317], ["H", 0.3333, 1.0, 0.2531], ["H", 0.1667, 0.1667, 0.2531], ["H", 0.3333, 0.5, 0.2531], ["H", 0.5, 0.8333, 0.2531], ["H", 0.6667, 0.6667, 0.2531], ["H", 0.6667, 0.1667, 0.2531], ["H", 0.8333, 0.5, 0.2531], ["H", 0.0, 0.8333, 0.2531], ["H", 1.0, 0.3333, 0.2531], ["O", 0.4752, 0.3068, 0.9224], ["O", 0.3646, 0.6114, 0.7259], ["Si", 0.3249, 0.956, 0.7071], ["O", 0.6496, 0.1477, 0.7265], ["O", 0.5765, 0.8524, 0.7488], ["O", 0.9243, 0.2564, 0.7126], ["Be", 0.4239, 0.5992, 0.6979], ["Be", 0.9317, 0.1286, 0.6952], ["Si", 0.6468, 0.1532, 0.8769], ["O", 0.8231, 0.6501, 0.8756], ["O", 0.4844, 0.5492, 0.8773], ["O", 0.7405, 0.7328, 0.7185], ["O", 0.811, 0.8283, 0.6726], ["Be", 0.7766, 0.7073, 0.794], ["Si", 0.2079, 0.6077, 0.8013], ["O", 0.8875, 0.1445, 0.9596], ["O", 0.3599, 0.4906, 0.6749], ["Be", 0.252, 0.4666, 0.8937], ["O", 0.6224, 0.9963, 0.9413], ["Be", 0.3022, 0.0046, 0.8315], ["O", 0.6916, 0.5808, 0.7704], ["O", 0.7693, 0.8561, 0.8675], ["Be", 0.5071, 0.8028, 0.8148], ["O", 0.5797, 0.3034, 0.7576], ["O", 0.0831, 0.6838, 0.8821], ["Be", 0.2912, 0.1383, 0.8003], ["O", 0.1445, 0.6333, 0.8308], ["O", 0.2616, 0.5805, 0.8732], ["Si", 0.4565, 0.9349, 0.9397], ["O", 0.1764, 0.447, 0.7985], ["Si", 0.6756, 0.4274, 0.7777], ["O", 0.6538, 0.2296, 0.847], ["O", 0.1932, 0.3518, 0.6301], ["O", 0.3695, 0.7171, 0.8003], ["Si", 0.2349, 0.3529, 0.8126], ["O", 0.1129, 0.2318, 0.8328], ["Be", 0.7326, 0.706, 0.7493], ["O", 0.7756, 0.8254, 0.7725], ["Be", 0.7928, 0.7017, 0.6914], ["O", 0.0045, 0.9572, 0.9626], ["Si", 0.4675, 0.7767, 0.7236], ["O", 0.3943, 0.8344, 0.9691], ["Be", 0.5557, 0.4391, 0.9445], ["O", 0.1392, 0.8263, 0.6267], ["Be", 0.7927, 0.5057, 0.6814], ["O", 0.9901, 0.9625, 0.628], ["Si", 0.9687, 0.6242, 0.7741], ["O", 0.0269, 0.1564, 0.6709], ["O", 0.7305, 0.6906, 0.8247], ["Si", 0.9425, 0.6623, 0.8967], ["Be", 0.9164, 0.2973, 0.8846], ["O", 0.7122, 0.8687, 0.6258], ["O", 0.5019, 0.0802, 0.6262], ["O", 0.9306, 0.4697, 0.9634], ["O", 0.6691, 0.4217, 0.9625], ["O", 0.0413, 0.3979, 0.6658], ["Si", 0.6227, 0.8546, 0.871], ["O", 0.6337, 0.0035, 0.8712], ["Si", 0.1169, 0.5791, 0.8627], ["Be", 0.7463, 0.9882, 0.9493], ["Be", 0.1201, 0.954, 0.8607], ["O", 0.3663, 0.8832, 0.9121], ["Be", 0.0439, 0.8557, 0.8124], ["O", 0.77, 0.2518, 0.8971], ["O", 0.5656, 0.7802, 0.9024], ["O", 0.6245, 0.6011, 0.9277], ["Be", 0.7226, 0.716, 0.9487], ["O", 0.8828, 0.5336, 0.9195], ["Si", 0.0059, 0.8247, 0.9499], ["Si", 0.5111, 0.6175, 0.9078], ["Si", 0.5797, 0.4197, 0.6479], ["O", 0.5498, 0.7646, 0.695], ["Be", 0.823, 0.5184, 0.9514], ["Be", 0.5366, 0.1821, 0.7371], ["Si", 0.9565, 0.4005, 0.6939], ["O", 0.9196, 0.2056, 0.625], ["O", 0.3602, 0.4623, 0.8343], ["O", 0.678, 0.4099, 0.6243], ["Be", 0.3195, 0.44, 0.9495], ["O", 0.9462, 0.7324, 0.7941], ["O", 0.484, 0.323, 0.8615], ["Si", 0.5512, 0.2788, 0.8337], ["O", 0.9065, 0.6554, 0.69], ["Be", 0.1288, 0.9522, 0.6335], ["Si", 0.8204, 0.758, 0.8517], ["Si", 0.774, 0.1202, 0.7288], ["Si", 0.7, 0.9213, 0.7726], ["O", 0.384, 0.0893, 0.7267], ["Be", 0.3953, 0.4027, 0.8617], ["O", 0.9884, 0.8533, 0.8433], ["O", 0.4754, 0.4702, 0.6289], ["O", 0.477, 0.2653, 0.6597], ["O", 0.7914, 0.0109, 0.7067], ["Si", 0.0372, 0.2689, 0.6489], ["O", 0.4521, 0.466, 0.9645], ["O", 0.4533, 0.0762, 0.9529], ["O", 0.9861, 0.8047, 0.9162], ["O", 0.344, 0.9996, 0.6734], ["O", 0.8454, 0.685, 0.9612], ["O", 0.6237, 0.3976, 0.8108], ["Si", 0.3743, 0.154, 0.9389], ["O", 0.8104, 0.3825, 0.6844], ["O", 0.0545, 0.5506, 0.7089], ["Be", 0.4916, 0.2656, 0.891], ["O", 0.1664, 0.3565, 0.9628], ["O", 0.1235, 0.7979, 0.9627], ["Si", 0.4051, 0.1064, 0.6481], ["O", 0.1574, 0.8401, 0.7081], ["O", 0.8151, 0.6956, 0.6267], ["O", 0.3513, 0.6269, 0.6271], ["O", 0.7137, 0.8393, 0.9616], ["O", 0.2839, 0.2668, 0.7936], ["O", 0.3505, 0.5252, 0.9219], ["O", 0.9625, 0.6764, 0.7428], ["O", 0.989, 0.4294, 0.8672], ["O", 0.5072, 0.7594, 0.8472], ["Si", 0.0336, 0.249, 0.9408], ["O", 0.4189, 0.1449, 0.8193], ["Si", 0.3451, 0.4956, 0.6425], ["Be", 0.3415, 0.9832, 0.8918], ["O", 0.4981, 0.1293, 0.8903], ["O", 0.9502, 0.1824, 0.8782], ["Be", 0.7149, 0.8412, 0.6994], ["O", 0.3037, 0.1851, 0.9649], ["O", 0.2621, 0.9582, 0.862], ["O", 0.805, 0.0791, 0.7597], ["O", 0.2628, 0.0577, 0.9151], ["O", 0.6398, 0.9205, 0.8028], ["O", 0.1064, 0.0687, 0.8758], ["Be", 0.399, 0.6002, 0.8533], ["Be", 0.952, 0.4474, 0.9318], ["O", 0.3971, 0.8656, 0.7143], ["O", 0.2737, 0.0991, 0.6283], ["O", 0.6663, 0.5237, 0.6729], ["O", 0.2392, 0.3318, 0.8806], ["Be", 0.1448, 0.0901, 0.9073], ["O", 0.1897, 0.9799, 0.8088], ["O", 0.0889, 0.1616, 0.9255], ["Si", 0.0303, 0.6847, 0.7125], ["Si", 0.8279, 0.8374, 0.6393], ["Si", 0.091, 0.2045, 0.8659], ["O", 0.1181, 0.6346, 0.7777], ["O", 0.0218, 0.3657, 0.9221], ["O", 0.8409, 0.4664, 0.7785]]}, "definitions": "The barrier for holes is the channel's valence edge less the insulator's, and that for electrons is the insulator's conduction edge less the channel's. By our own rule, the glass's valence edge passes over one filled level for every 20 anions, which in oxides usually puts it 0.2 to 0.7 eV under the highest, and with nitrogen can put it further. Its conduction edge passes over up to as many empty levels that are spread over fewer than ten atoms.", "run_times": ["r²SCAN and HSE06 on the channel's crystal (4 atoms): 11 s on 16 vCPUs (Intel Xeon).", "melt, quench and vibrations of the glass with PET-MAD, 6 runs (130 atoms): 3,384 to 3,526 s each on 4 vCPUs (AMD EPYC).", "r²SCAN relaxation of the glass in the DFT code, 6 runs (130 atoms): 120 to 765 s each on 16 vCPUs (AMD EPYC, Intel Xeon).", "levels of the glass in the DFT code, once with HSE06 and twice with dielectric-dependent PBE0, 6 runs (130 atoms): 273 to 659 s each on 16 vCPUs (AMD EPYC, Intel Xeon).", "melt and quench of the insulator on the channel with PET-MAD, 10 runs (312 atoms): 750 to 2,808 s each on 16 vCPUs (AMD EPYC, Intel Xeon).", "r²SCAN relaxation of the stack in the DFT code, 10 runs (402 atoms): 304 to 641 s each on 16 vCPUs (AMD EPYC, Intel Xeon)."]}